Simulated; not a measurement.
{"formula": "PdSe2", "space_group": "Cmce", "property": "plasma frequency and Fermi velocity", "method": {"name": "r²SCAN+rVV10", "program": "The DFT code and BoltzTraP2 26.3.1", "known_error": "In our tests on 28 metals, its plasma frequencies missed the measured ones by 13% in the median and were mostly too high, most of all in the magnets Fe and FeSn, at 1.7 and 2.6 times the measured."}, "notes": ["BoltzTraP2 interpolated the bands from 1974 irreducible k-points. The sums over the Fermi surface are at 300 K, without spin–orbit coupling. The plasma frequency is Drude's, unscreened. All electrons are taken to have one mean free path λ, which isn't calculated. Correlations that make electrons heavier are left out."], "values": {"plasma_frequency_eV": 2.73, "rms_fermi_velocity_1e5_m_per_s": 4.46, "resistivity_times_mean_free_path_1e-16_ohm_m2": 31.1, "lowest_plasma_frequency_eV": 2.06, "highest_plasma_frequency_eV": 3.15, "resistivity_times_mean_free_path_along_best_axis_1e-16_ohm_m2": 24.0, "resistivity_times_mean_free_path_along_worst_axis_1e-16_ohm_m2": 53.7}, "structure": {"cell": {"a": 3.747, "b": 6.378, "c": 10.608}, "sites": [["Pd", "4a", 0, 0, 0], ["Se", "8f", 0, 0.1661, 0.3763]], "relaxed_in": "r²SCAN+rVV10", "starting_structure": "a calculated one from the Open Quantum Materials Database"}, "ground_state": {"method": "r²SCAN+rVV10", "program": "dft", "energy_above_hull_meV_per_atom": 26, "magnetic_order": "none"}, "notes_on_the_results": {"notes": ["The plasma frequency is 3.15 eV along a, 2.87 along c and 2.06 along b, with a root mean square of 2.73. On their own k-mesh, these sums have 0.30 states per eV and atom at the Fermi level.", "The resistivity times λ is 24.0 × 10⁻¹⁶ Ω m² along a, 27.6 along c and 53.7 along b, with a harmonic mean of 31.1.", "The remaining notes are on the crystal's structure and ground state.", "The crystal lies 26 meV per atom above another structure of this formula, one built by analogy with a form of PtSe₂, in space group P-3m1.", "Another structure of this formula, a measured one (COD 1539273) in space group Pbca, lies 17 meV per atom below the crystal."]}, "run_times": {"this_property": ["r²SCAN+rVV10 single point with band energies (6 atoms, 384 k-points, bands at 116 k-points): 28 s on 4 vCPUs (AMD EPYC).", "r²SCAN+rVV10 single point with band energies, 7 runs (6 atoms, 384 k-points): from 8 s (bands at 320 k-points) to 14 s (bands at 987 k-points) on 16 vCPUs (AMD EPYC), summing to 86 s.", "BoltzTraP2, band interpolation and Boltzmann transport, 4 runs (6 atoms, 5 bands): from 3 s (116 irreducible k-points) to 20 s (1,974 irreducible k-points) on 4 vCPUs, summing to 32 s.", "Together these used 27 vCPU-minutes."]}}